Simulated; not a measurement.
{"formula": "BaSr3F8", "space_group": "Pm-3m", "property": "point defect", "of": {"defect": "V on Sr's site"}, "method": {"name": "HSE06 supercell at one k-point, with the atoms held where r²SCAN left them after a search in PBEsol, and corrected for its size", "program": "VASP 6.6.1, with our DFT code for the band gap and the permittivities, and pydefect 0.10.1 for the correction", "known_error": "Twelve levels of V to Ni in five semiconductors, none an oxide or halide, lay 0.2 eV too near the valence band on average and up to 0.75."}, "notes": ["Where V has a partly filled d or f shell, its levels are less sure, since its structures and spins come from semilocal functionals, and a hybrid too can misplace such a shell.", "Only the nearest neighbours are listed, so longer bonds may be left out.", "The remaining notes are on the crystal's structure and ground state.", "The gap of a halide in r²SCAN is typically 25 to 35% too narrow, by our tests."], "caution": "Some of these results are doubtful; see the notes after them.", "values": {"host_band_gap_eV": 8.62, "stable_charges": [3, 2, 1, 0, -1], "transition_levels": [{"charges": "+3/+2", "above_valence_band_eV": 0.73, "below_conduction_band_eV": 7.89}, {"charges": "+2/+1", "above_valence_band_eV": 2.32, "below_conduction_band_eV": 6.3}, {"charges": "+1/0", "above_valence_band_eV": 5.34, "below_conduction_band_eV": 3.28}, {"charges": "0/-1", "above_valence_band_eV": 7.57, "below_conduction_band_eV": 1.05}]}, "structure": {"cell": {"a": 5.894}, "sites": [["Ba", "1a", 0, 0, 0], ["Sr", "3c", 0, 0.5, 0.5], ["F", "8g", 0.2574, 0.2574, 0.2574]], "relaxed_in": "r²SCAN", "starting_structure": "a calculated one from the Alexandria database"}, "ground_state": {"method": "r²SCAN", "program": "our DFT code", "energy_above_hull_meV_per_atom": 14, "magnetic_order": "none"}, "notes_on_the_results": {"notes": ["Charges from +3 to −3 were calculated, in a supercell of 48 atoms whose images lie 10.2 Å apart. There, at one mean-value k-point, away from Γ, VASP relaxed 42 defect structures with PBEsol, and then, with r²SCAN, the best at each charge that the defect held. A relaxation stops, often at its first step in the second functional, once it is predicted to gain under 4 meV more in the first or 8 meV in the second, and that gain is counted. One that runs out of steps may have up to 50 meV left. The size correction (after Kumagai and Oba) uses a static permittivity of 7.0.", "VASP then ran HSE06 on seven of the defect's structures and on the perfect cell, with the atoms held. Those are the states that were stable in r²SCAN or might become so, with any other spin that lay lowest in PBEsol but that neither of the two could hold, and the hybrid hasn't tested any other charge. The valence-band top is the perfect cell's highest level, moved by r²SCAN's step from its k-point to the true top, and the gap of 8.6 eV is HSE06's by our DFT code.", "As the Fermi level rises through the gap, the defect's charge goes from +3 to +2, then +1, then 0, then −1. (+3/+2) lies 0.73 eV above the valence-band top and 7.89 eV below the conduction-band bottom. (+2/+1) lies 2.32 eV above the valence-band top and 6.30 eV below the conduction-band bottom. (+1/0) lies 5.34 eV above the valence-band top and 3.28 eV below the conduction-band bottom. (0/−1) lies 7.57 eV above the valence-band top and 1.05 eV below the conduction-band bottom.", "Counting from the valence-band top, the study from r²SCAN's energies, in the same gap, has (+3/+2) at 1.37 eV; (+2/+1) at 2.84 eV; (+1/0) at 5.42 eV; (0/−1) at 7.45 eV.", "At a charge of +3, it has 8 F at 1.92 to 1.96 Å, where Sr had 8 F at 2.53 Å, and 8 F atoms have moved 0.8 to 1.0 Å towards the defect's site. At a charge of +2, with one unpaired electron and 93% of the atoms' spin on one V, it has 8 F at 2.01 Å, where Sr had 8 F at 2.53 Å, and 4 F atoms have moved 1.0 Å off their sites. At a charge of +1, with two unpaired electrons and 99% of the atoms' spin on one V, it has 7 F at 1.96 to 2.32 Å, where Sr had 8 F at 2.53 Å (of which 1 F is now 3.45 Å away), and 4 F atoms have moved 0.7 Å off their sites. At a charge of 0, with three unpaired electrons and 99% of the atoms' spin on one V, it has 6 F at 2.20 Å, where Sr had 8 F at 2.53 Å (of which 2 F are now 3.04 Å away). At a charge of −1, with four unpaired electrons and 96% of the atoms' spin on one V, it has 4 F at 2.10 Å, where Sr had 8 F at 2.53 Å (of which 4 F are now 3.66 Å away), and lies 1.2 Å off the site.", "In the study in r²SCAN, the last hole at a charge of +3 is bound hardly more deeply, if at all, than one that traps itself in the perfect crystal, which gains 1.59 eV with its self-interaction avoided. So it may belong or pass to the host, and that charge may not be stable. HSE06 often makes so wide a gap too narrow, by a few tenths of an eV or, in the widest, by over 2 eV, so levels may lie further from one edge or both than is given, and one just inside the true gap may be missed."]}, "run_times": {"this_property": ["Our DFT code, r²SCAN single point (12 atoms, 54 k-points): 6 s on 4 vCPUs (AMD EPYC).", "Our DFT code, HSE06 single point (12 atoms, 32 k-points): 12 s on 16 vCPUs (AMD EPYC).", "Our DFT code, r²SCAN single point with band energies (12 atoms, 5×5×5 k-mesh, bands at 4 k-points): 7 s on 4 vCPUs (AMD EPYC).", "Our DFT code, r²SCAN DFPT Γ-point phonons, permittivity and Born charges with their ground state (12 atoms, 54 k-points, further k-points of its own for the field's response): 15 s on 16 vCPUs (AMD EPYC).", "pydefect, finite-size charge corrections, 49 runs: 1 to 3 s each on 4 vCPUs (AMD EPYC), summing to 1.9 min.", "Its runs, timed or not, include those on the perfect crystal, and the semilocal search for the defect's structures."]}}